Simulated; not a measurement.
{"formula": "BaAu2Al", "space_group": "Pnma", "property": "Mössbauer parameters", "of": {"nucleus": "197Au"}, "method": {"name": "r²SCAN", "program": "dft", "known_error": "Those of linear gold(I) were 11 to 38% too small, and those of square-planar gold(III) up to 1.9 mm/s off, most of all where the measured one is near zero."}, "notes": ["Spin–orbit coupling is left out, which can move the gradients at and beside Au. In our tests it moved some heavy elements' by next to nothing, and Bi's in Bi₂Se₃ by over half.", "Where the asymmetry is near 1, the signs and Vzz's axis say little.", "The line was fitted to shifts from −1.47 to +2.45 mm/s, so one outside that range may be further off."], "structure": {"cell": {"a": 7.766, "b": 4.652, "c": 11.054}, "sites": [["Ba", "4c", 0.1462, 0.25, 0.129], ["Au", "4c", 0.1592, 0.25, 0.7992], ["Au", "4c", 0.1829, 0.25, 0.4266], ["Al", "4c", 0.4714, 0.25, 0.894]], "relaxed_in": "r²SCAN", "starting_structure": "a guess, made by putting other elements into another crystal's structure, and relaxing or resizing it with learned potentials"}, "values": {"sites": {"Au1": {"isomer_shift_mm_per_s": null, "quadrupole_splitting_mm_per_s": 4.47, "Vzz_1e21_V_per_m2": 37.6, "asymmetry": 0.88, "Vzz_axis": "at 83° to its shortest bond (to Al)"}, "Au2": {"isomer_shift_mm_per_s": null, "quadrupole_splitting_mm_per_s": 3.99, "Vzz_1e21_V_per_m2": 36.9, "asymmetry": 0.35, "Vzz_axis": "at 75° to its shortest bond (to Al)"}}}, "ground_state": {"method": "r²SCAN", "program": "dft", "energy_above_hull_meV_per_atom": 2, "magnetic_order": "none"}, "notes_on_the_results": {"notes": ["The parameters are for atoms at rest. Velocities are for the γ ray of 77.3 keV. The splitting has the sign of eQVzz, for the ground level's tabulated quadrupole moment Q of +547 mb (Stone, IAEA, INDC(NDS)-0833, 2021). A site's number counts its element's sites in the structure's order.", "At Au1 the isomer shift comes out as +5.58 mm/s.", "At Au2 the isomer shift comes out as +5.62 mm/s.", "By Löwdin's projections in the DFT code, Au1's d orbitals hold 9.66 electrons, and dxy + dx²−y² − (dxz + dyz)/2 − dz² is −0.03, with z along the axis of Vzz; Au2's d orbitals hold 9.64 electrons, and dxy + dx²−y² − (dxz + dyz)/2 − dz² is −0.05, with z along the axis of Vzz. These counts move charge from anions to cations, so they compare only between sites with like neighbours, and to about 0.03 electron. A positive imbalance makes Vzz more positive, but uneven p orbitals, which aren't counted, often outweigh it.", "The isomer shift is against a source in Pt, from the density at the nucleus by a straight line that is fitted to the measured shifts of 12 sites. It misses those by nearly a fifth of their range, so the shift isn't given as a value."]}, "run_times": {"this_property": ["r²SCAN single point with electric field gradients (16 atoms, 490 k-points): 4.2 min on 4 vCPUs (Intel Xeon).", "r²SCAN single point with electric field gradients on a coarser k-mesh as a check (16 atoms, 240 k-points): 50 s on 4 vCPUs (Intel Xeon).", "r²SCAN single point (16 atoms, 240 k-points): 20 s on 16 vCPUs (AMD EPYC).", "Together these used 25 vCPU-minutes."]}}